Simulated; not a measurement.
{"formula": "Ca7Y", "space_group": "Fm-3m", "property": "magnetic moments under pressure", "method": {"name": "r²SCAN, from cells of slightly less and more volume with the shape and atoms relaxed, at 0 K", "program": "dft", "known_error": "In our tests of r²SCAN on three strongly magnetic metals, the net moment's fall with pressure was within 12% of the measured one in two of them, but three times too small in YFe₂, and in 29 crystals whose d ln m/d ln V was 1 or more, another meta-GGA found no magnetic order in half, and typically differed by a factor of two in the rest."}, "notes": ["The remaining notes are on the crystal's structure and ground state.", "r²SCAN can give a metal moments that are too large, or that the real one lacks, and can choose the wrong order."], "caution": "Some of these results are doubtful; see the notes after them.", "values": {"log_moment_slope_with_log_volume": null, "hydrostatic_bulk_modulus_GPa": null}, "structure": {"cell": {"a": 10.993}, "sites": [["Ca", "4a", 0, 0, 0], ["Ca", "24d", 0, 0.25, 0.25], ["Y", "4b", 0.5, 0.5, 0.5]], "relaxed_in": "r²SCAN", "starting_structure": "a calculated one from the Alexandria database"}, "ground_state": {"method": "r²SCAN", "program": "dft", "energy_above_hull_meV_per_atom": 53, "magnetic_order": "antiferromagnetic"}, "notes_on_the_results": {"notes": ["The moments end in another state, even with no strain, so the numbers that follow may be far off, and don't count as results. With 2% less and more volume (steps of 0.02 in ln V), and the shape and atoms relaxed, in the same magnetic order, the pressure changes by +0.37 and −0.39 GPa, which is a bulk modulus of 19.1 GPa. The integral of the spin density's size, which is 0.36 μB per atom, changes by +10.90% when squeezed and by +1.21% when stretched, but some spins turn over, so no slope is given.", "Its elastic constants didn't settle whether the structure is mechanically stable, and these results are for it with its symmetry kept.", "The remaining notes are on the crystal's structure and ground state.", "In its magnetic order, a distortion strains the crystal by up to 0.7% and shifts atoms by up to 0.02 Å, which is averaged out in the structure that is given."]}, "run_times": {"this_property": ["r²SCAN relaxation in a fixed cell, 7 runs (32 atoms, 100 k-points, spin-polarised): from 4.6 min (2 steps) to 16 min (3 steps) on 16 vCPUs, summing to 82 min."]}}